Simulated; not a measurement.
{"formula": "FrYbCl3", "space_group": "Pm-3m", "property": "effective masses", "method": {"name": "r²SCAN+rVV10 without spin–orbit coupling or phonons, as the bare bands' conductivity masses, averaged over each edge's carriers at 300 K", "program": "The DFT code and BoltzTraP2 26.3.1"}, "notes": ["The distance to the next band is the least at one k-point, among the states within 0.1 eV of the edge.", "Spin–orbit coupling on its heavy atoms can change the masses markedly.", "Spin–orbit coupling splits a degenerate valence top, and in our tests on nine cubic crystals made the holes' density-of-states mass 1.8 times lighter.", "The remaining notes are on the crystal's structure and ground state.", "Nearly all the compounds of Fr from which the hull is built are copies of like elements' compounds, so a missing competing phase is likelier than usual.", "r²SCAN binds trivalent Yb too weakly, by about 0.6 eV for each Yb atom beyond its usual error, and divalent YbCl₂ by 0.4, in our tests against measurement.", "r²SCAN puts ytterbium's filled 4f states too high, so the real gap may be much wider than r²SCAN's.", "The ground state's two gaps alone don't show whether spin–orbit coupling has inverted the bands.", "With spin–orbit coupling a gap in r²SCAN+rVV10 is usually too narrow, unless the bands are inverted, so it needn't be nearer the real one than the gap without."], "caution": "Some of these results are doubtful; see the notes after them.", "structure": {"cell": {"a": 5.383}, "sites": [["Fr", "1a", 0, 0, 0], ["Yb", "1b", 0.5, 0.5, 0.5], ["Cl", "3c", 0, 0.5, 0.5]], "relaxed_in": "r²SCAN+rVV10", "starting_structure": "a guess, made by putting other elements into another crystal's structure, with its cell estimated from like compounds, by learned potentials and a fit to DFT's volumes"}, "values": {"electron_mass_mₑ": 0.35, "electron_density_of_states_mass_mₑ": 0.34, "effective_density_of_conduction_states_at_300_K_per_cm3": 5e+18, "conduction_bottom_at": "Γ", "distance_to_the_next_conduction_band_eV": 0.38, "hole_mass_mₑ": 26, "hole_density_of_states_mass_mₑ": 34, "effective_density_of_valence_states_at_300_K_per_cm3": 5e+21, "valence_top_at": "Γ", "distance_to_the_next_valence_band_eV": 0.0}, "ground_state": {"method": "r²SCAN+rVV10", "program": "dft", "energy_above_hull_meV_per_atom": 0, "magnetic_order": "none"}, "notes_on_the_results": {"notes": ["Three bands meet at the valence top, to within 5 meV.", "The gap of these bands, 0.81 eV, is well under HSE06's, 2.90, so their edges may be other states than the real ones, or have other shapes.", "r²SCAN+rVV10 puts ytterbium's filled 4f states too high, so the holes here may be theirs where a real crystal's aren't.", "The remaining notes are on the crystal's structure and ground state.", "The crystal's relaxation began in space group I4/mcm with 10 atoms in the primitive cell, and ended within 0.03 Å of the higher symmetry of space group Pm-3m."], "on_the_method": {"known_error": "We have no test on bands as narrow as its holes', whose masses depend strongly on the functional, and whose real carriers often hop as small polarons."}}, "run_times": {"this_property": ["r²SCAN+rVV10 single point with band energies, 4 runs (5 atoms, 128 k-points): from 14 s (bands at 8 k-points) to 28 s (bands at 36 k-points) on 4 vCPUs (Intel Xeon), summing to 94 s.", "r²SCAN+rVV10 single point with band energies, 2 runs (5 atoms, 128 k-points, bands at 320 k-points): 12 to 25 s each on 16 vCPUs.", "BoltzTraP2, band interpolation and Boltzmann transport (5 atoms, 11 bands, 74 irreducible k-points): 10 s on 4 vCPUs (AMD EPYC).", "Together these used 17 vCPU-minutes."]}}